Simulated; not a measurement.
{"formula": "CuBe2GaSe4", "space_group": "I-42m", "property": "electronic permittivity and Born charges", "method": {"name": "HSE06 perturbation theory, with the ions held, on the structure from r²SCAN", "program": "dft", "known_error": "In our tests of HSE06 on 19 crystals without moments, the electronic permittivity was typically 2% from the measured one, and at worst 35% too low."}, "notes": ["Those differ slightly, which adds to the error of any difference between the runs, and can by itself fail a check.", "The indices and the reflectance, at normal incidence, hold well below the gap and above the vibrations, and the polarisability is by Clausius and Mossotti's relation. A single permittivity is a mean over directions, and the single index and the reflectance follow from the mean electronic permittivity. The principal indices are listed lowest first, and the birefringence is their spread.", "Tensors have x along a and y in the plane of a and b, and a Born tensor is that of the atom at its site's listed position, with a row for each direction of the field.", "The structure's stability wasn't tested in HSE06.", "The remaining notes are on the crystal's structure and ground state.", "r²SCAN puts Cu's and Ag's filled d levels too high, so such a compound's gap is typically 0.6 to 1.1 eV too narrow, and can close."], "caution": "Some of these results are doubtful; see the notes after them.", "structure": {"cell": {"a": 5.37, "c": 10.769}, "sites": [["Cu", "2a", 0, 0, 0], ["Be", "4d", 0, 0.5, 0.25], ["Ga", "2b", 0, 0, 0.5], ["Se", "8i", 0.248, 0.248, 0.1355]], "relaxed_in": "r²SCAN", "starting_structure": "a calculated one, made by putting other elements into a structure from the Materials Project or the Crystallography Open Database and relaxing it with the learned potential PET-OMat"}, "values": {"electronic_permittivity": 6.49, "refractive_index": 2.55, "principal_refractive_indices": [2.542, 2.542, 2.56], "birefringence": 0.018, "reflectance_below_the_gap": 0.19, "electronic_polarisability_Å3_per_formula_unit": 24.0, "electronic_permittivity_tensor": [[6.46, 0, 0], [0, 6.46, 0], [0, 0, 6.55]], "born_charges_e": [{"site": "Cu", "mean": 0.71, "tensor": [[0.68, 0, 0], [0, 0.68, 0], [0, 0, 0.78]]}, {"site": "Be", "mean": 1.73, "tensor": [[1.79, -0.23, 0], [0.23, 1.79, 0], [0, 0, 1.61]]}, {"site": "Ga", "mean": 2.62, "tensor": [[2.5, 0, 0], [0, 2.5, 0], [0, 0, 2.86]]}, {"site": "Se", "mean": -1.7, "tensor": [[-1.69, 0.21, 0.26], [0.21, -1.69, 0.26], [0.12, 0.12, -1.71]]}]}, "ground_state": {"method": "r²SCAN", "program": "dft", "energy_above_hull_meV_per_atom": 26, "magnetic_order": "none"}, "notes_on_the_results": {"notes": ["The field's k-mesh was a little too coarse. So HSE06's response is corrected by two thirds of the change that r²SCAN shows from that mesh to a converged one, since HSE06's electronic permittivity changed by about that share in our tests. Uncorrected, the mean electronic permittivity is 6.43."]}, "run_times": {"this_property": ["HSE06 single point (8 atoms, 32 k-points): 16 s on 16 vCPUs (AMD EPYC).", "HSE06 DFPT permittivity and Born charges with their ground state (8 atoms, 32 k-points): 5.2 min on 16 vCPUs (AMD EPYC).", "HSE06 DFPT permittivity and Born charges with their ground state (8 atoms, 147 k-points): 13 min on 32 vCPUs (AMD EPYC).", "r²SCAN DFPT permittivity and Born charges with their ground state (8 atoms, 32 k-points): 53 s on 4 vCPUs (AMD EPYC).", "r²SCAN DFPT permittivity and Born charges with their ground state (8 atoms, 147 k-points): 76 s on 16 vCPUs (AMD EPYC).", "r²SCAN DFPT permittivity and Born charges with their ground state (8 atoms, 5×5×5 k-mesh, further k-points of its own for the field's response): 24 s on 16 vCPUs (AMD EPYC).", "Together these used 9.1 vCPU-hours."]}}